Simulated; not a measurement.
{"formula": "BeZnGe2As4", "space_group": "I-4", "property": "point defect", "of": {"defect": "Tm on Zn's site"}, "method": {"name": "HSE06 supercell at one k-point, with the atoms held where r²SCAN left them after a search in PBEsol, and corrected for its size, with the 4f electrons of Tm held in the core, as many as Tm³⁺ has", "program": "VASP 6.6.1, with our DFT code for the band gap and the permittivities, and pydefect 0.10.1 for the correction", "known_error": "This sort of defect wasn't checked systematically, but donors' levels deeper than 0.1 eV were 0.3 eV from measured ones on average, and anion vacancies' 0.5 eV; any level at which the 4f shell of Tm gains or loses an electron is missing, and so is any charge that needs one."}, "notes": ["Charges from +1 to −1 were calculated, in a supercell of 48 atoms whose images lie 10.3 Å apart. There, at one mean-value k-point, away from Γ, VASP relaxed eleven defect structures with PBEsol, and then, with r²SCAN, the best at each charge that the defect held. A relaxation stops, often at its first step in the second functional, once it is predicted to gain under 4 meV more in the first or 8 meV in the second, and that gain is counted. One that runs out of steps may have up to 50 meV left. The size correction (after Kumagai and Oba) uses a static permittivity of 13.4 to 13.7 by axis.", "The 4f electrons of Tm are held in the core, so any band edge, level or trapping that they would bring is left out.", "Only the nearest neighbours are listed, so longer bonds may be left out."], "caution": "Some of these results are doubtful; see the notes after them.", "structure": {"cell": {"a": 5.53, "c": 11.049}, "sites": [["Be", "2a", 0, 0, 0], ["Zn", "2c", 0, 0.5, 0.25], ["Ge", "2b", 0, 0, 0.5], ["Ge", "2d", 0, 0.5, 0.75], ["As", "8g", 0.2363, 0.2369, 0.12]], "relaxed_in": "r²SCAN", "starting_structure": "a calculated one from the Open Quantum Materials Database"}, "values": {"host_band_gap_eV": 1.3, "stable_charges": [1, 0], "further_charges_may_be_stable": true, "transition_levels": [{"charges": "+1/0", "above_valence_band_eV": null, "below_conduction_band_eV": null}]}, "ground_state": {"method": "r²SCAN", "program": "our DFT code", "energy_above_hull_meV_per_atom": 9, "magnetic_order": "none"}, "notes_on_the_results": {"notes": ["VASP then ran HSE06 on four of the defect's structures and on the perfect cell, with the atoms held. Those are the states that were stable in r²SCAN or might become so, and the hybrid hasn't tested any other charge. The valence-band top is the perfect cell's highest level, moved by r²SCAN's step from its k-point to the true top, and the gap of 1.3 eV is HSE06's by our DFT code.", "As the Fermi level rises through the gap, the defect's charge goes from +1 to 0. (+1/0) isn't settled: at a charge of 0, the search for a trapped electron found only one that has at most a quarter of its orbital on any one atom, and whose depth this method can't give. It isn't known whether the defect can turn negative.", "Counting from the valence-band top, the study from r²SCAN's energies, in the same gap, has (+1/0) not settled.", "At a charge of +1, it has 4 As at 2.69 Å, where Zn had 4 As at 2.43 Å.", "These further numbers aren't settled. Another state at a charge of 0 isn't counted, since a carrier has a wide orbital, which in so small a cell gains too much by exchange with itself. If it is counted, then by HSE06's own states, at +1, 0 and −1, (+1/0) lies 0.06 eV inside the conduction band. The energy of an electron in a wide orbital depends on the cell. At its one k-point, the perfect crystal's lowest empty level lies 0.57 eV above the conduction-band bottom, and the electron gains up to 0.13 eV by exchange with itself.", "The remaining notes are on the crystal's structure and ground state.", "At its size, the gap in r²SCAN is typically 20 to 40% too narrow, by our tests, and can be under half the real one."]}, "run_times": {"this_property": ["Our DFT code, r²SCAN single point (8 atoms, 4×4×4 k-mesh): 8 s on 4 vCPUs (AMD EPYC).", "Our DFT code, HSE06 single point with band energies (8 atoms, 5×5×5 k-mesh, bands at 3 k-points): 98 s on 16 vCPUs (AMD EPYC).", "Our DFT code, r²SCAN single point with band energies (8 atoms, 128 k-points, bands at 4 k-points): 11 s on 4 vCPUs (AMD EPYC).", "Our DFT code, r²SCAN DFPT Γ-point phonons, permittivity and Born charges with their ground state (8 atoms, 128 k-points, 432-point k-mesh for the density and further k-points of its own for the field's response): 2.1 min on 16 vCPUs (AMD EPYC).", "pydefect, finite-size charge corrections, 17 runs: 2 to 3 s each on 4 vCPUs (AMD EPYC), summing to 38 s.", "Its runs, timed or not, include those on the perfect crystal, and the semilocal search for the defect's structures."]}}